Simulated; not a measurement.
{"material": "amorphous SiO₂/largely crystalline HfO₂ with an oxide layer of 50% Gd and 50% P", "family": "dipole layers between amorphous silica and largely crystalline hafnia", "design": {"dopant": "P", "codopant": "Gd", "share": 50}, "added_cations_1e14_per_cm2": {"Gd": 3.63, "P": 3.63}, "method": "Learned potentials made this structure. NEP89 quenched the two films, and PET-MAD relaxed them, and then, with every mass set to 25 u, melted the middle of the stack at 5000 K, held it at 3200 K for 4.5 ps, cooled it to 1400 K in 9 ps and then to 100 K, and relaxed it. r²SCAN in VASP at 420 eV (PAW, Γ point, dipole correction) then relaxed it for up to 12 steps, towards 0.12 eV/Å. Atoms tagged 0 stayed where the potentials put them, and those tagged 2 moved as one body. A threshold shift is the vacuum step of a blank, which is the same stack with a layer of HfO₂, less this stack's. The learned potential is poor for open 4f shells, so it melted Y in place of Gd, and only the DFT relaxation tells the two apart. There Gd is trivalent, with its 4f electrons held in the core, so their levels are left out of the gap. In trials with P alone, no chain of bonds joined the silica to the hafnia in 3 of 16 cells. The shift of such a cell is that of two separate faces with the oxide between them, and not of a bonded gate stack. Our DFT code has no PAW file of Eu, Gd or Yb with 4f in the core, so VASP calculated these cells. The undoped ones are our DFT code's.", "check_against_measurements": "This method missed its check: for six elements, differences between mean shifts were 0.32 V off, where 0.25 was allowed and predicting no change gives 0.44. That supports a large change's direction, and not its size. The other quantities are unchecked. Measured with Gd alone, in other stacks: about −0.35 V from a cap of unknown dose, though +0.11 V without the gate's silicon overlayer (Caraveo-Frescas et al., Applied Physics Letters, 2012). No measured shift was compared for P.", "limits": "There is no silicon channel, gate metal or fixed charge, and the layer was put at the interface by hand. The potentials have no explicit long-range electrostatics. PET-MAD's energies favour large dipoles more than r²SCAN's do, so it probably exaggerates differences between layers. The slab's free faces can set its gap. The melt's height is fixed by an assumed volume for each oxide, which the added thickness mostly repeats.", "note": "This is one small glass. Its step scatters from glass to glass by 0.6 to 1.2 V, depending on the layer, so only the mean of many is a prediction. A state's shares are of its weight inside VASP's PAW spheres, and another division would give other shares.", "zero_of_the_shifts": "The blank only adds HfO₂ to HfO₂, which should shift nothing, yet its vacuum step lies 0.26 ± 0.05 V from that of the stack with no layer, for an unknown cause. So the zero of these shifts is unsure by about that much, and those from the blank were mostly more negative than the measured ones.", "threshold_shift_of_all_cells_V": {"mean": -0.364, "standard_error": 0.089, "cells": 127, "mean_from_the_stack_with_no_layer": -0.092}, "r2SCAN": {"vacuum_step_hafnia_less_silica_eV": -0.207, "slab_gap_eV": 3.585, "highest_filled_state_shares": {"O": 0.94, "Si": 0.0, "Hf": 0.06, "Gd": 0.0, "P": 0.0}, "lowest_empty_state_shares": {"O": 0.18, "Si": 0.0, "Hf": 0.81, "Gd": 0.01, "P": 0.0}, "threshold_shift_V": -1.254, "largest_force_left_eV_per_angstrom": 2.035, "dopants": {"Gd": {"effective_coordination_number": 5.01, "oxygen_bond_angstrom": 2.277, "share_of_its_oxygens_on_Si": 0.35, "share_of_its_oxygens_on_Hf": 0.47}, "P": {"effective_coordination_number": 3.95, "oxygen_bond_angstrom": 1.535, "share_of_its_oxygens_on_Si": 0.31, "share_of_its_oxygens_on_Hf": 0.5}}, "Si_O_Si_bridges": 43, "oxygens_on_one_Si": 10, "O_O_bonds": 0}, "structure_from_the_learned_potentials": {"cell_angstrom": [10.5, 10.5, 30.0], "elements": "O Si O O O O O O O O O O O Si Si Si O O Si Si O O O O Si Si O Si Si O Si O Si O O O O Si O Si Si O O O Si O O O O O Si O O O O O O O Si O Si O Si O O Si Si Si Si O O O Hf O O Hf Hf O O O O O O O O O O O O Hf O O O Hf O Hf O O O O O O Hf O Hf O O Hf Hf Hf O O Hf O O O Hf Hf O O O O Hf O Hf Hf O Hf O Hf O Hf O O Hf Hf O O O Hf O O O Hf O O O O O Gd O O O P O O P O P P O O Gd O O O Gd Gd", "tags": "011001110001000011001101111100011001001110000010100101100001111000110011111211222221112122211112112122211122112122221122112121221122211222111212111111111111111111111111", "positions_angstrom": [[9.02, 7.674, 6.261], [7.036, 9.023, 14.169], [1.021, 6.821, 10.916], [6.569, 7.898, 8.87], [5.704, 0.952, 7.912], [2.183, 8.701, 12.645], [5.892, 6.103, 10.641], [2.354, 1.96, 9.678], [7.184, 9.766, 6.323], [5.627, 4.313, 5.695], [6.888, 3.154, 7.579], [1.73, 7.288, 15.734], [9.786, 10.264, 6.22], [10.114, 6.482, 6.599], [3.222, 9.884, 6.541], [6.782, 3.162, 5.951], [7.682, 7.919, 13.119], [1.776, 6.261, 13.42], [4.653, 4.762, 6.96], [9.652, 3.538, 6.235], [3.466, 6.616, 10.964], [9.059, 4.064, 12.896], [3.261, 10.345, 8.093], [5.716, 2.793, 9.963], [4.898, 6.859, 11.681], [2.242, 6.264, 9.989], [2.279, 10.055, 10.521], [8.906, 8.404, 12.198], [9.175, 4.836, 8.857], [6.327, 1.685, 5.46], [5.993, 0.391, 6.388], [6.978, 9.92, 10.463], [2.186, 10.248, 12.162], [0.166, 2.249, 6.094], [3.303, 5.57, 6.536], [9.365, 1.866, 11.475], [5.41, 5.811, 7.926], [2.508, 6.942, 6.953], [5.071, 8.488, 11.61], [5.085, 2.343, 11.387], [7.74, 8.802, 9.562], [2.224, 7.022, 8.545], [3.272, 8.268, 6.46], [9.987, 6.098, 8.191], [8.67, 9.215, 6.751], [1.891, 0.118, 5.919], [8.677, 8.007, 10.655], [4.352, 3.371, 7.797], [4.943, 0.726, 11.261], [10.084, 5.055, 5.788], [0.534, 0.724, 6.623], [9.684, 4.289, 10.279], [1.067, 7.062, 6.241], [1.016, 3.291, 11.764], [5.821, 2.853, 12.698], [8.748, 9.251, 8.373], [8.274, 3.358, 5.379], [9.363, 3.619, 7.818], [5.638, 2.512, 8.385], [3.581, 3.091, 11.63], [5.826, 9.92, 11.635], [5.17, 6.113, 13.062], [9.86, 3.468, 11.637], [4.597, 10.316, 5.82], [0.81, 0.624, 8.252], [6.348, 6.304, 9.126], [2.246, 3.236, 10.653], [1.233, 7.418, 12.412], [2.168, 0.381, 9.142], [7.698, 5.417, 9.121], [6.322, 10.114, 13.178], [2.208, 4.634, 9.82], [0.648, 8.441, 17.169], [9.877, 6.919, 17.054], [7.153, 8.163, 21.052], [1.9, 0.782, 24.188], [9.019, 1.394, 20.644], [0.14, 8.662, 20.946], [3.649, 7.181, 24.62], [3.649, 9.988, 24.561], [7.148, 9.99, 24.568], [7.151, 1.931, 24.619], [3.65, 4.738, 24.566], [7.911, 5.136, 15.517], [5.136, 6.072, 19.845], [6.796, 7.661, 17.285], [8.89, 4.785, 22.612], [9.534, 9.214, 18.182], [8.899, 7.506, 22.804], [8.899, 0.784, 24.191], [5.398, 10.033, 22.607], [5.038, 3.673, 15.174], [4.824, 9.318, 16.787], [4.783, 4.126, 19.68], [0.514, 0.875, 20.54], [1.9, 6.033, 24.193], [8.306, 2.432, 16.254], [5.467, 2.303, 19.027], [8.889, 10.034, 22.606], [6.107, 4.548, 17.771], [7.148, 4.741, 24.574], [5.399, 4.785, 22.611], [5.401, 0.783, 24.192], [0.378, 5.206, 15.186], [8.181, 6.045, 17.291], [3.476, 8.556, 21.023], [3.65, 1.929, 24.618], [0.151, 3.369, 23.092], [1.788, 2.35, 19.929], [1.9, 9.637, 20.391], [1.897, 4.78, 22.61], [8.859, 1.837, 18.766], [3.652, 8.619, 23.089], [1.901, 2.254, 22.801], [5.4, 7.506, 22.807], [1.897, 10.029, 22.605], [5.302, 7.907, 20.458], [8.949, 4.706, 20.348], [0.148, 9.988, 24.558], [0.151, 7.181, 24.618], [7.562, 3.336, 20.775], [0.846, 0.098, 16.587], [0.15, 8.618, 23.088], [5.326, 9.448, 19.289], [7.15, 3.374, 23.095], [8.887, 8.564, 20.02], [7.151, 7.182, 24.621], [3.651, 3.37, 23.092], [0.033, 3.476, 20.747], [7.271, 2.777, 17.953], [0.152, 1.93, 24.617], [8.898, 6.035, 24.196], [5.402, 2.256, 22.806], [8.674, 6.56, 19.594], [4.828, 0.445, 18.199], [5.401, 6.034, 24.196], [8.9, 2.258, 22.804], [0.149, 4.739, 24.564], [6.606, 0.848, 17.371], [4.418, 4.863, 16.659], [3.355, 3.318, 20.839], [1.9, 7.503, 22.803], [1.787, 8.579, 18.69], [7.149, 8.623, 23.092], [4.575, 6.838, 16.557], [5.934, 8.103, 14.958], [2.823, 4.997, 15.238], [8.674, 4.37, 18.36], [3.249, 1.098, 16.764], [8.646, 0.294, 16.851], [3.434, 4.228, 18.243], [1.29, 2.198, 17.952], [8.902, 10.062, 12.317], [9.748, 0.821, 12.576], [2.969, 0.726, 19.611], [10.247, 7.855, 12.857], [5.532, 8.034, 16.469], [9.61, 1.413, 13.936], [1.651, 5.965, 14.97], [1.735, 1.391, 16.7], [0.668, 0.366, 12.274], [8.05, 10.362, 20.152], [6.567, 4.65, 13.758], [1.504, 2.285, 15.447], [3.042, 0.715, 13.091], [8.098, 9.607, 15.177], [3.402, 2.603, 14.097], [9.64, 3.477, 14.996]]}, "structure_after_r2SCAN": {"cell_angstrom": [10.5, 10.5, 30.0], "elements": "O Si O O O O O O O O O O O Si Si Si O O Si Si O O O O Si Si O Si Si O Si O Si O O O O Si O Si Si O O O Si O O O O O Si O O O O O O O Si O Si O Si O O Si Si Si Si O O O Hf O O Hf Hf O O O O O O O O O O O O Hf O O O Hf O Hf O O O O O O Hf O Hf O O Hf Hf Hf O O Hf O O O Hf Hf O O O O Hf O Hf Hf O Hf O Hf O Hf O O Hf Hf O O O Hf O O O Hf O O O O O Gd O O O P O O P O P P O O Gd O O O Gd Gd", "tags": "011001110001000011001101111100011001001110000010100101100001111000110011111211222221112122211112112122211122112122221122112121221122211222111212111111111111111111111111", "positions_angstrom": [[9.02, 7.674, 6.261], [7.101, 9.072, 14.138], [1.007, 6.841, 10.838], [6.569, 7.898, 8.87], [5.704, 0.952, 7.912], [2.116, 8.711, 12.621], [5.887, 6.102, 10.643], [2.357, 1.966, 9.624], [7.184, 9.766, 6.323], [5.627, 4.313, 5.695], [6.888, 3.154, 7.579], [1.8, 7.295, 15.486], [9.786, 10.264, 6.22], [10.114, 6.482, 6.599], [3.222, 9.884, 6.541], [6.782, 3.162, 5.951], [7.728, 7.94, 13.122], [1.92, 6.202, 13.249], [4.653, 4.762, 6.96], [9.652, 3.538, 6.235], [3.458, 6.621, 10.938], [8.999, 3.955, 12.818], [3.261, 10.345, 8.093], [5.704, 2.778, 9.972], [4.879, 6.857, 11.675], [2.239, 6.252, 9.964], [2.229, 10.083, 10.532], [8.954, 8.31, 12.16], [9.175, 4.836, 8.857], [6.327, 1.685, 5.46], [5.993, 0.391, 6.388], [7.022, 9.898, 10.468], [2.207, 10.267, 12.173], [0.166, 2.249, 6.094], [3.303, 5.57, 6.536], [9.411, 1.777, 11.351], [5.41, 5.811, 7.926], [2.508, 6.942, 6.953], [5.087, 8.478, 11.609], [5.016, 2.302, 11.365], [7.76, 8.774, 9.565], [2.224, 7.022, 8.545], [3.272, 8.268, 6.46], [9.987, 6.098, 8.191], [8.67, 9.215, 6.751], [1.891, 0.118, 5.919], [8.661, 7.901, 10.628], [4.352, 3.371, 7.797], [4.964, 0.696, 11.18], [10.084, 5.055, 5.788], [0.534, 0.724, 6.623], [9.665, 4.262, 10.256], [1.067, 7.062, 6.241], [0.98, 3.277, 11.695], [5.654, 2.823, 12.723], [8.748, 9.251, 8.373], [8.274, 3.358, 5.379], [9.363, 3.619, 7.818], [5.638, 2.512, 8.385], [3.537, 3.055, 11.567], [5.848, 9.907, 11.608], [5.099, 6.087, 13.048], [9.828, 3.392, 11.576], [4.597, 10.316, 5.82], [0.81, 0.624, 8.252], [6.348, 6.304, 9.126], [2.211, 3.232, 10.609], [1.256, 7.377, 12.347], [2.168, 0.381, 9.142], [7.698, 5.417, 9.121], [6.406, 10.156, 13.124], [2.202, 4.632, 9.784], [0.687, 8.537, 16.767], [9.869, 7.035, 16.622], [7.069, 8.458, 20.635], [1.767, 1.049, 23.777], [9.135, 1.214, 20.504], [0.052, 8.976, 20.585], [3.516, 7.448, 24.209], [3.516, 10.255, 24.15], [7.014, 10.257, 24.157], [7.018, 2.198, 24.208], [3.516, 5.006, 24.155], [7.89, 5.13, 15.366], [4.782, 6.384, 19.48], [6.727, 7.892, 17.217], [8.756, 5.052, 22.201], [9.664, 9.106, 17.891], [8.765, 7.774, 22.394], [8.765, 1.052, 23.78], [5.265, 10.3, 22.196], [5.193, 3.69, 15.333], [4.741, 9.504, 16.581], [4.971, 4.446, 19.716], [0.576, 1.109, 20.02], [1.766, 6.3, 23.782], [8.563, 2.29, 16.31], [5.398, 2.555, 18.739], [8.755, 10.301, 22.196], [6.11, 4.867, 17.683], [7.014, 5.008, 24.163], [5.265, 5.052, 22.2], [5.267, 1.05, 23.781], [0.452, 5.201, 14.986], [8.166, 6.226, 16.979], [3.392, 8.862, 20.635], [3.516, 2.196, 24.207], [0.017, 3.636, 22.682], [1.854, 2.71, 19.473], [1.846, 9.899, 19.934], [1.764, 5.048, 22.199], [8.326, 2.497, 19.157], [3.518, 8.886, 22.679], [1.767, 2.521, 22.39], [5.266, 7.773, 22.396], [1.764, 10.296, 22.194], [5.189, 8.201, 20.065], [8.76, 4.576, 19.815], [0.014, 10.256, 24.147], [0.017, 7.448, 24.207], [6.952, 4.152, 20.491], [0.83, 0.16, 16.276], [0.017, 8.885, 22.678], [5.265, 9.83, 19.026], [7.016, 3.641, 22.684], [8.875, 8.489, 19.646], [7.018, 7.45, 24.21], [3.517, 3.637, 22.681], [-0.005, 3.622, 20.467], [7.083, 3.028, 17.529], [0.018, 2.197, 24.206], [8.765, 6.302, 23.785], [5.268, 2.524, 22.396], [8.598, 6.533, 19.27], [4.671, 0.766, 17.908], [5.267, 6.301, 23.786], [8.766, 2.525, 22.394], [0.015, 5.006, 24.153], [6.397, 1.141, 16.986], [4.351, 4.996, 16.674], [3.37, 3.552, 20.552], [1.766, 7.77, 22.392], [1.804, 8.772, 18.314], [7.016, 8.89, 22.682], [4.505, 7.003, 16.487], [5.926, 8.187, 14.866], [2.904, 4.998, 15.147], [8.698, 4.54, 17.829], [3.167, 1.316, 16.349], [8.373, 0.215, 17.044], [3.354, 4.266, 18.133], [1.159, 2.363, 17.534], [9.087, 9.95, 12.167], [9.763, 0.788, 12.512], [2.934, 1.021, 19.195], [10.245, 7.665, 12.843], [5.443, 8.2, 16.361], [9.387, 1.368, 13.81], [1.74, 5.937, 14.795], [1.611, 1.496, 16.331], [0.763, 0.502, 12.423], [8.277, 10.405, 19.332], [6.598, 4.677, 13.673], [1.378, 2.311, 15.036], [3.189, 0.641, 13.061], [8.119, 9.661, 15.188], [3.586, 2.502, 14.177], [9.718, 3.4, 14.911]]}, "run_times": ["melt and quench of 2 cells with the learned potential PET-MAD, 64 runs (168 atoms): 2,026 to 5,715 s each on 4 vCPUs (AMD EPYC, Intel Xeon).", "r²SCAN relaxation in VASP, 127 runs (168 atoms): 1,042 to 12,945 s each on 16 vCPUs (AMD EPYC, Intel Xeon).", "HSE06 single point in VASP, 4 runs (168 atoms): 2,112 to 3,821 s each on 16 vCPUs (AMD EPYC)."]}